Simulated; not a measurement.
{"formula": "TaS2", "space_group": "P-3m1", "property": "orbital make-up of the electronic states", "method": {"name": "r²SCAN+rVV10, with Löwdin's projections of the states", "program": "our DFT code", "known_error": "In our tests on 61 crystals, our DFT code and VASP agreed within 0.05 eV on a centre and 1 point on a share nine times in ten, but another choice of orbitals often changes a share by 10 to 60% of itself, and typically moves a centre by 0.1 eV, or by 0.3 for an early metal's d and 0.7 for a metal's p."}, "notes": ["Our DFT code projects the states on free atoms' orbitals, made orthogonal by Löwdin's method, and our own script averages over energy, so counts and shares are approximate.", "A shell's centre is the mean energy of the middle 80% of its filled states, over all its element's atoms, and its marks are the means around their 10% and 90% points. Its count includes its share of the bonds, so a formally empty shell has one too.", "Energies are from the Fermi level, and states are counted down to −17 eV. A shell may have gaps between its marks, so its centre is a mean and needn't be a level. Weight in a distant band can pull a mark far out, and the centre too.", "Densities of states are of both spins, and are converged to about 5%, except beside narrow peaks and in dips. Those at the Fermi level are averaged over about 0.1 eV, so beside a steep edge they take in its tail.", "The rest of the states lies in shells that aren't named, such as most elements' outer s, or in no orbital, as between the atoms. Most metals' empty p shells aren't projected on, so their neighbours' counts and shares take in part of that weight.", "These states are calculated without spin–orbit coupling, which would split Ta 5d."], "values": {"filled_shells": {"Ta 5d": {"electrons_per_atom": 3.8, "centre_eV": null, "lower_mark_eV": null, "upper_mark_eV": -0.5}, "S 3p": {"electrons_per_atom": 4.4, "centre_eV": -4.15, "lower_mark_eV": -6.2, "upper_mark_eV": -2.1}}, "states_at_the_fermi_level_per_eV_per_atom": 0.49, "mean_states_per_eV_per_atom_in_ranges_from_the_fermi_level": {"−1.5 to 0 eV": 0.24, "−0.3 to 0 eV": 0.4, "0 to 0.3 eV": 0.62, "0 to 1.5 eV": 0.47}, "shares_at_the_fermi_level_percent": {"Ta 5d": 71, "S 3p": 24, "the rest": 5}, "states_at_the_fermi_level_per_eV_per_atom_of_its_element": {"Ta 5d": 1.03, "S 3p": 0.18}}, "structure": {"cell": {"a": 3.365, "c": 5.953}, "sites": [["Ta", "1a", 0, 0, 0], ["S", "2d", "1/3", "2/3", 0.2553]], "relaxed_in": "r²SCAN+rVV10", "starting_structure": "a calculated one from the Materials Project"}, "ground_state": {"method": "r²SCAN+rVV10", "program": "our DFT code", "energy_above_hull_meV_per_atom": 23, "magnetic_order": "none"}, "notes_on_the_results": {"notes": ["Part of Ta 5d lies far down, among the s bands, which pull its lower mark down to −10.8 eV, and can pull its centre too, which comes out at −4.34 eV, so neither is given as a value.", "Within 1.5 eV of the Fermi level the density of states, per eV and atom and averaged over about 0.1 eV, is highest (0.64) at +0.15 eV. It stays above half of that from −0.42 to +0.53 eV. Within 1.5 eV of the Fermi level it is lowest (0.082) at −1.35 eV.", "The remaining notes are on the crystal's structure and ground state.", "The crystal lies 23 meV per atom above another structure of this formula, a measured one (COD 9007815) in space group P6_3/mmc."]}, "run_times": {"this_property": ["Our DFT code, r²SCAN+rVV10 single point with density of states (3 atoms, 864 k-points, 5,324-point k-mesh for the density of states): 10 s on 4 vCPUs (AMD EPYC)."]}}